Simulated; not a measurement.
{"formula": "Na2ScPaS4", "space_group": "P2/m", "property": "relaxed structure and formation energy", "method": {"name": "r²SCAN", "program": "dft", "known_error": "On compounds of Pa to Cm in our tests, with or without rVV10, it missed over 50 measured formation enthalpies by 0.07 to 0.08 eV per atom and 147 volumes by 2.2% on average. Its competing phases and elements may have used any of our builds. Put on one zero, their energies agreed within 0.13 meV per atom in nine of ten, but about one magnetic run in fifty ended in another state."}, "notes": ["A learned potential took the relaxation's first steps, and DFT finished it. No distortion of lower symmetry was looked for, except any that an order of spins or orbitals brings, so the crystal may be unstable against one.", "The values with spin–orbit coupling rest on a further run, with no atom moved and the spins started along c. All the others leave it out. With Pa to Cm we haven't tested the coupling's effect on the formation energy against measurement, and it can differ much between functionals and between programs.", "The hull is built from a list of measured and predicted phases of these elements, in the same method. Most of those were relaxed by a learned potential and then loosely by DFT, which in a few left the potential's cell as it was.", "In our tests the cohesive energies of 22 transition metals missed by 0.4 eV per atom on average, and a compound carries its elements' errors in proportion.", "In our tests the cohesive energies of Th to Cm missed by up to 1 eV per atom.", "The states at the Fermi level are averaged over about 0.1 eV.", "A label such as Na1 counts that element's sites, in the structure's order.", "The formation energy is relative to bcc Na, hcp Sc (ferromagnetic in r²SCAN, unlike the real metal; the moments lower that metal by about 40 meV per Sc atom), tetragonal Pa and orthorhombic S₈.", "Our list of phases has no other structure of this formula, so none was compared.", "Few compounds of Pa have been made, so a missing competing phase is likelier than usual.", "A partly filled 5f shell has several states in r²SCAN, and a calculation can end in one that is up to 0.1 eV per atom above the lowest, with another gap and another ranking of the magnetic orders.", "The moments on protactinium are the spins alone, without the orbital moment, which opposes the spin and is usually as large or larger. The real moments on protactinium, and their order, may be quite different, or they may vanish.", "Protactinium has no stable isotope, so this crystal is radioactive.", "r²SCAN puts the filled 5f levels of protactinium too high and the empty ones too low, which can close a gap.", "r²SCAN can give a metal moments that are too large, or that the real one lacks, and can choose the wrong order."], "values": {"formation_energy_eV_per_atom": -1.839, "energy_above_hull_meV_per_atom": 46, "cohesive_energy_eV_per_atom": 4.89, "band_gap_eV": 0.0, "states_at_fermi_level_per_eV_per_atom": 0.4, "unenhanced_sommerfeld_coefficient_mJ_per_K2_per_mol_of_atoms": 0.95, "density_g_per_cm3": 4.33, "volume_Å3_per_atom": 21.59, "magnetic_order": "antiferromagnetic", "kind_of_order_is_decided_in_this_method": true, "net_moment_μB_per_formula_unit": 0.0, "formation_energy_with_spin_orbit_eV_per_atom": -1.84, "band_gap_with_spin_orbit_eV": 0.0, "states_at_fermi_level_with_spin_orbit_per_eV_per_atom": 0.43, "dimensions_of_bonding": 3, "is_polar": false, "nearest_neighbours_Å": {"Sc–S": 2.65, "Pa–S": 2.73, "Na–S": 2.82}, "neighbours": {"Na1": "6 S (4 at 2.82 and 2 at 2.85 Å) [NaS₆ octahedron, angles 82 to 98°]", "Na2": "6 S (2 at 2.92 and 4 at 2.93 Å) [NaS₆ octahedron, angles 81 to 99°]", "Sc": "6 S at 2.65 Å [ScS₆ octahedron]", "Pa": "6 S (2 at 2.73 and 4 at 2.76 Å) [PaS₆ octahedron, angles 86 to 94°]", "S1": "2 Sc at 2.65 Å, 1 Pa at 2.73 Å and 3 Na (1 at 2.85 and 2 at 2.93 Å)", "S2": "1 Sc at 2.65 Å, 2 Pa at 2.76 Å and 3 Na (2 at 2.82 and 1 at 2.92 Å)"}, "shortest_distances_of_other_pairs_Å": {"Na–Na": 3.82, "Sc–Sc": 3.82, "Pa–Pa": 3.82, "Sc–Pa": 3.87}, "lowest_mixture_of_other_formulas": [{"formula": "NaScS2", "space_group": "R-3m", "share_of_atoms": 0.5, "formation_energy_eV_per_atom": -2.018, "structure_is_from": "the Materials Project"}, {"formula": "Na2PaS3", "space_group": "C2/m", "share_of_atoms": 0.375, "formation_energy_eV_per_atom": -1.759, "structure_is_by_analogy": true}, {"formula": "PaS", "space_group": "Fm-3m", "share_of_atoms": 0.125, "formation_energy_eV_per_atom": -1.733, "structure_is_by_analogy": true}], "energy_above_that_mixture_meV_per_atom": 46}, "structure": {"cell": {"a": 6.731, "b": 3.824, "c": 7.054, "beta": 107.92}, "sites": [["Na", "1a", 0, 0, 0], ["Na", "1e", 0.5, 0.5, 0], ["Sc", "1f", 0, 0.5, 0.5], ["Pa", "1g", 0.5, 0, 0.5], ["S", "2m", 0.2308, 0, 0.7217], ["S", "2n", 0.2419, 0.5, 0.2659]], "relaxed_in": "r²SCAN", "before_relaxation": {"source": "a calculated one from the Alexandria database", "space_group": "P2/m", "cell": {"a": 6.698, "b": 3.844, "c": 7.114, "beta": 107.95}, "sites": [["Na", "1a", 0, 0, 0], ["Na", "1e", 0.5, 0.5, 0], ["Sc", "1f", 0, 0.5, 0.5], ["Pa", "1g", 0.5, 0, 0.5], ["S", "2m", 0.232, 0, 0.7208], ["S", "2n", 0.2448, 0.5, 0.2687]]}}, "notes_on_the_results": {"notes": ["Through its 6 S, Na1 shares edges with 6 Na, 4 Sc and 2 Pa, and corners with 6 Pa. Through its 6 S, Na2 shares edges with 6 Na, 2 Sc and 4 Pa, and corners with 6 Sc. Through its 6 S, Sc shares edges with 6 Na, 2 Sc and 4 Pa, and corners with 6 Na. Through its 6 S, Pa shares edges with 6 Na, 4 Sc and 2 Pa, and corners with 6 Na."]}, "run_times": {"relaxation_and_ground_state": ["The learned potential PET-MAD, first guess at the structure, which DFT may not use (8 atoms): 15 s on 4 vCPUs (Intel Xeon).", "r²SCAN single point, 7 runs (8 atoms): from 7 s to 16 s (both of those: 200 k-points, spin-polarised, light settings) on 4 vCPUs, summing to 77 s.", "r²SCAN single point, 11 runs (spin-polarised): from 6 s (8 atoms, 240 k-points, light settings) to 21 s (16 atoms, 252 k-points) on 16 vCPUs (Intel Xeon), summing to 2.4 min.", "r²SCAN relaxation (8 atoms, 240 k-points, spin-polarised, 5 steps): 22 s on 16 vCPUs (Intel Xeon).", "r²SCAN single point, 2 runs (16 atoms, spin-polarised, light settings): 21 s (120 k-points) and 67 s (105 k-points) on 16 vCPUs (Intel Xeon).", "r²SCAN single point with band energies (16 atoms, 252 k-points, bands at 204 k-points, spin-polarised): 43 s on 16 vCPUs (Intel Xeon).", "r²SCAN single point with density of states (16 atoms, 70 k-points, 560-point k-mesh for the density of states, spin-polarised): 15 s on 16 vCPUs (Intel Xeon).", "r²SCAN+SOC single point with density of states (16 atoms, 70 k-points, 560-point k-mesh for the density of states): 88 s on 16 vCPUs (Intel Xeon).", "Together these used 1.9 vCPU-hours."]}}